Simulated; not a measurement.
{"title": "Diffusion of Be through Ti₂AlC, by Al vacancies", "series": ["Be in conducting carbides, on a metal's site", "Guests in Ti₂AlC, on the Al site"], "method": "Plane-wave PAW DFT in our DFT code, in a neutral periodic cell of the ideal crystal, of fixed size, at 0 K, with no zero-point energy or spin–orbit coupling. The learned potential PET-OMat-S 1.0 proposed starting structures, and gives none of the values. r²SCAN relaxed them with quicker settings: a 2×2×2 k-mesh, a smearing of 0.2 eV, coarser grids, larger cores for a host's late metals, and plane waves that fade out around 390 eV. r²SCAN's energies are single points at those structures, on a 6×6×5 mesh (interpolated from a coarser one) with that cutoff at 390 eV and a search for lower electronic and magnetic states, and are extrapolated from a smearing of 0.1 eV to none. PBEsol, RPBE and optB86b-vdW gave single points on the coarse mesh, with spin only where r²SCAN has moments and with those structures stretched to each one's own lattice, and take r²SCAN's correction for the mesh.", "search": "The potential found 11 forms and tried 55 paths between them. r²SCAN then made 8 relaxations, screened the saddles that could matter by single points, and made 5 climbing-image elastic bands, from bent starts. No saddle's vibrations were calculated. The search allows one vacancy, within 6.1 Å of the guest, and at most one host atom on a wrong site, so it leaves out clusters of vacancies. This is diffusion through the perfect lattice, while in a real film grain boundaries are often much faster.", "definitions": "The migration barrier is the highest saddle of the lowest path found on which the guest can travel without end, over the defect's lowest form. The pair has to travel as a whole, so the vacancy must also get round the guest, or leave it and come back. A binding energy is positive where the two attract. The activation energies are the highest saddle over the lone guest on its site, with and without the cost of making the vacancy, and hold at low temperature while few guests are paired. But where a vacancy costs less than the binding energy, most guests on these sites are paired in equilibrium, so the one with equilibrium vacancies counts from the pair, and equals the migration barrier. Clusters aren't allowed for. A guest that prefers another sort of site has to pay that difference too. A removed host atom joins its own pure element (hexagonal close-packed Ti; face-centred cubic Al; diamond), so energies for different sites aren't for one equilibrium. A relaxation volume is by how much the defect would swell the crystal at a fixed shape (which the bulk modulus also assumes), and directions are on the conventional cell's three axes.", "known_errors": "Against measurements, the main method's activation energies with equilibrium vacancies, taken at a pure element's chemical potential or midway between the two and not at these records' narrower limits, were 51% off on average (2.25 eV, and at worst 101% too high, for Mo in MoSi₂) for 10 cases in TiC, ZrC, NbC, NiAl, MoSi₂, TiSi₂, CoSi₂ and TiN, and 9 were too high. That misses our mark for the values. The other functionals erred alike. The cell's size and the search's limits explain a part. The rest, which wasn't tested, is probably that real samples are off stoichiometry, and diffuse by clusters of defects or along boundaries. So diffusion in a real film may be many decades faster. The barrier wasn't checked apart from the other terms. In tests, a final mesh 1.6 times as dense moved 9 barriers by 0.01 eV on average (0.4% of their size, and 0.03 eV at most), and 21 vacancies' formation energies by 0.03 eV on average (1.4% of their size, and 0.13 eV at most). Cells of twice the size moved 14 barriers by 0.09 eV on average (3.0% of their size, and 0.39 eV at most), and 12 vacancies' formation energies by 0.07 eV on average (2.3% of their size, and 0.29 eV at most). VASP in our DFT code's place moved 7 barriers by 0.01 eV on average (0.3% of their size, and 0.02 eV at most), and 4 vacancies' formation energies by 0.01 eV on average (0.3% of their size, and 0.02 eV at most). The search can miss a lower path or form. Of 53 routes that a test searched again, twice as hard and with other potentials, 4 ended with a saddle or a resting form over 0.1 eV lower, and 2 with one that much higher, by up to 23% of the barrier. Binding energies are less sure in proportion. The denser mesh moved 7 of them by 0.03 eV on average (9% of their size, and 0.06 eV at most), and the larger cells moved 10 by 0.04 eV (10%, and 0.14 eV at most).", "host": {"name": "Ti₂AlC", "structure": "layered MAX phase", "space_group": "P6_3/mmc (194)", "r²SCAN lattice constants, Å": [3.055, 3.055, 13.717], "r²SCAN bulk modulus, GPa": 147, "supercell": "128 sites, at least 12.22 Å from their images", "formation energy, eV per atom": {"r²SCAN": -0.83, "PBEsol": -0.77, "RPBE": -0.74, "optB86b-vdW": -0.77}, "r²SCAN mean Bader charges, e": {"Ti": 1.45, "Al": -0.82, "C": -2.07}}, "values": {"migration barrier, eV": {"r²SCAN": 0.88, "PBEsol": 0.89, "RPBE": 0.83, "optB86b-vdW": 0.82}, "vacancy's formation energy, eV": {"against pure Al": {"r²SCAN": 3.05, "PBEsol": 3.01, "RPBE": 2.76, "optB86b-vdW": 3.0}}, "activation energy with equilibrium vacancies, eV": {"against pure Al": {"r²SCAN": 3.88, "PBEsol": 3.85, "RPBE": 3.54, "optB86b-vdW": 3.78}}, "binding energy of the lowest pair, eV": {"r²SCAN": 0.05, "PBEsol": 0.05, "RPBE": 0.05, "optB86b-vdW": 0.03}, "activation energy at a fixed concentration of vacancies, eV": {"r²SCAN": 0.83, "PBEsol": 0.83, "RPBE": 0.78, "optB86b-vdW": 0.78}, "r²SCAN binding energy of a pair 5.29 Å apart, eV": 0.02, "the path's highest hop that moves the guest": {"in which": "the guest moves 3.55 Å", "its top over the lowest pair, eV": {"r²SCAN": 0.6, "PBEsol": 0.6, "RPBE": 0.57, "optB86b-vdW": 0.55}}, "directions": "That barrier is for travel within the (0 0 1) plane or any equivalent. No way in all three dimensions was established. A vacancy that goes further than 6.1 Å from the guest wasn't tried, and might open more directions at that barrier.", "agreement": "r²SCAN, PBEsol, RPBE and optB86b-vdW put the migration barrier from 0.82 to 0.89 eV, a spread of 8% of r²SCAN's value."}, "rates": {"about": "Each is log₁₀ of a rate in s⁻¹, as ν exp(−E/kT) with that functional's energy. ν is 3.9 THz, the frequency in a sine-shaped well of the limiting hop's r²SCAN height, length and mass. That leaves out the entropy and the number of equivalent hops, which can add two or more decades, and an error of 0.1 eV is 0.75 decades at 400 °C.", "one pair's passages over the highest saddle": {"100 °C": {"r²SCAN": 0.7, "PBEsol": 0.6, "RPBE": 1.4, "optB86b-vdW": 1.5}, "400 °C": {"r²SCAN": 6.0, "PBEsol": 6.0, "RPBE": 6.4, "optB86b-vdW": 6.5}, "800 °C": {"r²SCAN": 8.5, "PBEsol": 8.4, "RPBE": 8.7, "optB86b-vdW": 8.7}}}, "the lowest form, in r²SCAN": {"form": "The guest is on a site of Al, 0.26 Å from its centre. Empty site: Al (3.3 Å from the guest).", "guest's nearest atoms' distances, Å": {"Ti": [2.77, 2.77, 2.82, 2.82, 2.98, 2.98], "Al": [2.77, 2.84, 2.95, 3.1, 3.35]}, "guest's Bader charge, e": -0.69, "guest's Bader volume, Å³": 18.3, "guest's moment, μB": 0.0, "relaxation volume, Å³": -3.3, "atoms around the guest (x y z from it, Å)": "Ti 0.18 1.58 -2.27; Ti 0.18 1.58 2.27; Al -1.32 2.44 0.00; Ti -1.33 -1.04 2.25; Ti -1.33 -1.04 -2.26; Al -2.84 -0.16 0.00; Al 1.70 2.41 0.00; Ti 1.70 -1.00 2.23; Ti 1.70 -1.00 -2.23; Al -1.34 -2.80 0.00; Al 3.35 -0.08 0.00"}, "the highest saddle, in r²SCAN": {"on a hop in which": "an atom of Al moves 3.18 Å", "that atom's nearest atoms' distances, Å": {"Al": [2.58, 2.96], "Ti": [2.67, 2.68, 3.01, 3.01, 3.08, 3.09]}, "guest's nearest atoms' distances, Å": {"Ti": [2.78, 2.78, 2.82, 2.82, 2.96, 2.96], "Al": [2.82, 2.87, 2.99, 3.08, 3.2]}, "guest's moment, μB": 0.0, "relaxation volume, Å³": -1.3, "atoms around the guest (x y z from it, Å)": "Ti -0.15 1.61 2.27; Ti -0.15 1.61 -2.27; Al 1.37 2.46 0.00; Ti 1.37 -1.00 -2.26; Ti 1.37 -1.00 2.26; Al 2.86 -0.11 0.00; Ti -1.69 -1.00 2.22; Ti -1.69 -1.00 -2.23; Al -1.63 2.51 0.00; Al 1.40 -2.75 0.00; Al -3.20 0.16 0.00"}, "path": {"about": "Energies here are r²SCAN's with the quicker settings, over form A, which is the lowest with the final ones. These hops can be repeated without end, and each round advances the guest by 2.65 Å along [2 1 0] on average.", "forms": {"A": {"energy, eV": 0.0, "form": "The guest is on a site of Al, 0.26 Å from its centre. Empty site: Al (3.3 Å from the guest)."}, "B": {"energy, eV": 0.01, "form": "The guest is on a site of Al, 0.02 Å from its centre. Empty site: Al (5.3 Å from the guest)."}}, "hops": [{"from": "A", "to": "B", "in which": "an atom of Al moves 3.18 Å", "top, eV": 0.87}, {"from": "B", "to": "A", "in which": "an atom of Al moves 3.18 Å", "top, eV": 0.87}, {"from": "A", "to": "A", "in which": "the guest moves 3.55 Å", "top, eV": 0.59}, {"from": "A", "to": "A", "in which": "an atom of Al moves 3.06 Å", "top, eV": 0.43}]}, "run_times": ["r²SCAN relaxation of the perfect supercell, in our DFT code (128 atoms): 74 s on 16 vCPUs (AMD EPYC).", "r²SCAN single points at the full cutoff, on the fine mesh with a search for lower electronic states, and on the coarse mesh, in our DFT code, 2 runs (127 to 128 atoms): 352 to 357 s each on 32 vCPUs (AMD EPYC).", "single points in PBEsol, RPBE, optB86b-vdW, in our DFT code, 2 runs (127 to 128 atoms): 167 to 175 s each on 8 vCPUs (AMD EPYC).", "relaxations of a reference crystal or molecule in each functional, in our DFT code, 10 runs (1 to 8 atoms): 4 to 49 s each on 8 vCPUs (AMD EPYC, Intel Xeon).", "a search for forms and paths with the learned potential PET-OMat-S 1.0, which only proposes structures (127 atoms): 583 s on 8 vCPUs (Intel Xeon).", "a stretch of the search for the lowest path, which is many r²SCAN relaxations and elastic bands, in our DFT code (127 atoms): 120 s on one H100.", "r²SCAN single points at the full cutoff, on the fine mesh with a search for lower electronic states, and on the coarse mesh, in our DFT code, 6 runs (127 to 128 atoms): 30 to 104 s each on one H100.", "single points in PBEsol, RPBE, optB86b-vdW, in our DFT code, 2 runs (127 to 128 atoms): 11 to 75 s each on one H100.", "a search for single sites' forms with the learned potential PET-OMat-S 1.0, which only proposes structures, 2 runs (127 to 128 atoms): 75 to 171 s each on 4 vCPUs (AMD EPYC, Intel Xeon).", "r²SCAN relaxations of one site, in our DFT code, 2 runs (127 to 128 atoms): 98 to 125 s each on 8 vCPUs (AMD EPYC, AMD EPYC 9755)."]}